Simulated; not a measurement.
{"formula": "GaP", "space_group": "F-43m", "property": "spin–orbit splittings at the band edges", "method": {"name": "r²SCAN with spin–orbit coupling", "program": "dft", "known_error": "In our tests on 11 semiconductors with no atom heavier than tellurium, r²SCAN's split-off energies were typically 5% under the measured ones (in Carrier and Wei, arXiv:cond-mat/0403409), while its gaps are usually too narrow, and its spin splittings have had only one test against measurement (Sakano et al., arXiv:1205.3005)."}, "notes": ["The bands, and so the gap, were made self-consistent with spin–orbit coupling, with no atom moved.", "Coordinates of k are in the reciprocal axes of the conventional cell.", "The remaining notes are on the crystal's structure and ground state.", "The gap in r²SCAN is typically 20 to 30% too narrow, by our tests."], "values": {"r²SCAN_gap_without_the_coupling_eV": 1.84, "r²SCAN_gap_with_the_coupling_eV": 1.81, "valence_top_at": "Γ", "conduction_bottom_at": "near k = (0.85, 0, 0)", "valence_split_off_energy_eV": 0.081, "valence_spin_splitting_meV": 0, "conduction_spin_splitting_meV": 0}, "measured": ["The measured band gap is 2.35 eV, an indirect gap, at 1.3 K, taken here to be of the form with space group F-43m (quoted by Meyer, thesis, 2003).", "The measured spin–orbit splitting of the valence-band top is 0.08 eV, at room temperature, by spectroscopic ellipsometry, on a film (Bushell et al., Scientific Reports, 2019).", "A measured gap includes the effects of vibrations and of spin–orbit coupling, which usually narrow it, and an optical one is lower again by the exciton's binding. Where the gap is indirect, a value that isn't said to be direct or indirect may be the lowest direct gap.", "Measured: band gap 2.24 eV (300 K).", "Measured: band gap 2.26 eV (300 K).", "Measured: band gap 2.3 eV (p-type)."], "structure": {"cell": {"a": 5.451}, "sites": [["Ga", "4a", 0, 0, 0], ["P", "4c", 0.25, 0.25, 0.25]], "relaxed_in": "r²SCAN", "starting_structure": "a measured one from the Crystallography Open Database"}, "ground_state": {"method": "r²SCAN", "program": "dft", "energy_above_hull_meV_per_atom": 0, "magnetic_order": "none"}, "notes_on_the_results": {"notes": ["Without the coupling, the valence edge at Γ is a threefold level. With it, the edge there is fourfold, counting spins, and a twofold level lies 81 meV lower, which is the split-off energy.", "Without the coupling, the conduction edge isn't a threefold level that lies clear of the other bands, so it gets no split-off energy.", "Spins at the valence edge: the band's two branches lie within 1 meV of each other. At Γ the level is fourfold, or nearly, so no one Rashba coefficient describes it.", "Spins at the conduction edge: the band's two branches lie within 1 meV of each other. The edge lies 0.174 Å⁻¹ from X, where time reversal makes them meet, and 65 meV lower than the band there. That is more than the splitting, so the edge has been moved by something else, and no Rashba coefficient describes it. Close to X the band's branches part by 2αk, with α of 0.07 eV Å across [1 0 0] and next to nothing along it, which doesn't count as the edge's."]}, "run_times": {"this_property": ["r²SCAN+SOC single point with band energies (2 atoms, 6×6×6 k-mesh, with a search for the band edges): 10 s on 4 vCPUs (Intel Xeon)."]}}